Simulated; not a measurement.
{"formula": "Na4CoRh3O8", "space_group": "R-3m", "property": "band gap", "method": {"name": "HSE06, without phonons or spin–orbit coupling, but for the values that name the coupling", "program": "dft", "known_error": "In our tests on eight compounds of Cr, Fe, Co or Ni without moments, HSE06's gap was always wider than the measured one, by 0.5 to 2.3 eV, about as much as it lay above plain r²SCAN's."}, "notes": ["Whether the gap is direct is left open, since the calculated cell is nearly 4 copies of a smaller one, whose bands it folds together.", "If this gap lies between the filled and the empty d levels of Co, HSE06 may overstate it, since in pyrite it sets such levels over 1 eV farther apart than GW does (Zhang and Jiang, 2021, Front. Chem. 9, 747972)."], "values": {"band_gap_eV": 3.03, "gap_type": null, "least_direct_gap_eV": null, "band_gap_with_spin_orbit_eV": 3.02}, "structure": {"cell": {"a": 6.115, "c": 15.408}, "sites": [["Na", "3a", 0, 0, 0], ["Na", "9e", 0.5, 0, 0], ["Co", "3b", 0, 0, 0.5], ["Rh", "9d", 0.5, 0, 0.5], ["O", "6c", 0, 0, 0.2345], ["O", "18h", 0.1741, 0.8259, 0.1011]], "relaxed_in": "r²SCAN+U (U = 2.3 eV on Co)", "starting_structure": "a calculated one from the Alexandria database"}, "ground_state": {"method": "r²SCAN+U", "program": "dft", "energy_above_hull_meV_per_atom": 7, "band_gap_eV": 1.61, "magnetic_order": "none"}, "notes_on_the_results": {"notes": ["The gap with spin–orbit coupling is HSE06's, less the 0.01 eV that the coupling takes from the gap in r²SCAN on this structure."]}, "run_times": {"this_property": ["HSE06 single point (16 atoms, 4×4×4 k-mesh): 10 s on 16 vCPUs (Intel Xeon).", "r²SCAN single point, 2 runs (16 atoms): 7 s (4×4×4 k-mesh) and 12 s (6×6×6 k-mesh) on 4 vCPUs (Intel Xeon).", "r²SCAN single point with band energies, 3 runs (16 atoms, 4×4×4 k-mesh): from 9 s (bands at 22 k-points) to 13 s (bands at 60 k-points) on 4 vCPUs (Intel Xeon), summing to 32 s.", "r²SCAN+SOC single point with band energies (16 atoms, 4×4×4 k-mesh, with a search for the band edges over many further k-points): 11 s on 16 vCPUs (Intel Xeon).", "Together these used 9.0 vCPU-minutes.", "Of these, the runs added for a hybrid functional (methods run: HSE06) used 2.7 vCPU-minutes.", "Of these, the runs added for a study of the band edges with spin–orbit coupling (methods run: r²SCAN, r²SCAN+SOC) used 6.3 vCPU-minutes.", "A calculation may also rest on runs that weren't added for it."]}}